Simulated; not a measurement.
{"formula": "CsPuP2S7", "space_group": "P2_1/c", "property": "electric field gradients and quadrupole couplings", "method": {"name": "r²SCAN+rVV10", "program": "dft", "known_error": "In our tests on 74 crystals, none a known magnet or with a U, 83 quadrupole couplings lay typically 10% from the measured ones, but small ones can be far off, and in four salts with nearly degenerate d orbitals Fe's Mössbauer splittings were mostly 1.6 to 3 times too large."}, "notes": ["The gradients are for atoms at rest. Vzz is the tensor's principal value of largest size. A coupling is the size of eQVzz/h, for the isotope's tabulated quadrupole moment Q (Stone, IAEA, INDC(NDS)-0833, 2021). A site's number counts its element's sites in the structure's order.", "Spin–orbit coupling is left out, which can move the gradients at and beside Pu. In our tests it moved some heavy elements' by next to nothing, and Bi's in Bi₂Se₃ by over half.", "The gradients are those of the magnetic state, whose order, uneven filling of the orbitals or slight distortion can give a site a gradient or an asymmetry that the structure's symmetry forbids. Where it makes a site's atoms differ, the largest is given. An NQR line leaves out the hyperfine field of that order, which would split it.", "The remaining notes are on the crystal's structure and ground state.", "A partly filled 5f shell has several states in r²SCAN, and a calculation can end in one that is up to 0.1 eV per atom above the lowest, with another gap and another ranking of the magnetic orders.", "r²SCAN puts the filled 5f levels of plutonium too high and the empty ones too low, so the real gap may be much wider than r²SCAN's.", "With spin–orbit coupling a gap in r²SCAN+rVV10 is usually too narrow, so it needn't be nearer the real one than the gap without.", "r²SCAN+rVV10 can choose the wrong magnetic order, or give one to a crystal that really has none."], "caution": "The crystal's structure or ground state is in some doubt; see the notes after the results.", "values": {"sites": {"Cs": {"Vzz_1e21_V_per_m2": 3.76, "asymmetry": 0.55, "isotope": "133Cs", "quadrupole_coupling_size_MHz": 0.312, "highest_NQR_line_MHz": 0.065}, "Pu": {"Vzz_1e21_V_per_m2": null}, "P1": {"Vzz_1e21_V_per_m2": 3.49, "asymmetry": 0.38}, "P2": {"Vzz_1e21_V_per_m2": 2.77, "asymmetry": 0.19}, "S1": {"Vzz_1e21_V_per_m2": 17.5, "asymmetry": 0.04, "Vzz_axis": "towards a neighbouring P", "isotope": "33S", "quadrupole_coupling_size_MHz": 29.3, "highest_NQR_line_MHz": 14.6}, "S2": {"Vzz_1e21_V_per_m2": 17.7, "asymmetry": 0.08, "Vzz_axis": "towards a neighbouring P", "isotope": "33S", "quadrupole_coupling_size_MHz": 29.7, "highest_NQR_line_MHz": 14.8}, "S3": {"Vzz_1e21_V_per_m2": 18.0, "asymmetry": 0.24, "Vzz_axis": "towards a neighbouring P", "isotope": "33S", "quadrupole_coupling_size_MHz": 30.1, "highest_NQR_line_MHz": 15.2}, "S4": {"Vzz_1e21_V_per_m2": -20.2, "asymmetry": 0.65, "Vzz_axis": "at 89° to its shortest bond (to P)", "isotope": "33S", "quadrupole_coupling_size_MHz": 33.8, "highest_NQR_line_MHz": 18.1}, "S5": {"Vzz_1e21_V_per_m2": 18.3, "asymmetry": 0.17, "Vzz_axis": "towards a neighbouring P", "isotope": "33S", "quadrupole_coupling_size_MHz": 30.7, "highest_NQR_line_MHz": 15.4}, "S6": {"Vzz_1e21_V_per_m2": 17.0, "asymmetry": 0.17, "Vzz_axis": "towards a neighbouring P", "isotope": "33S", "quadrupole_coupling_size_MHz": 28.5, "highest_NQR_line_MHz": 14.3}, "S7": {"Vzz_1e21_V_per_m2": 17.3, "asymmetry": 0.09, "Vzz_axis": "towards a neighbouring P", "isotope": "33S", "quadrupole_coupling_size_MHz": 29.0, "highest_NQR_line_MHz": 14.5}}}, "structure": {"cell": {"a": 10.141, "b": 12.497, "c": 9.018, "beta": 91.17}, "sites": [["Cs", "4e", 0.0978, 0.1997, 0.1351], ["Pu", "4e", 0.3654, 0.6405, 0.6057], ["P", "4e", 0.2409, 0.6037, 0.9749], ["P", "4e", 0.3208, 0.0357, 0.8005], ["S", "4e", 0.1454, 0.5617, 0.786], ["S", "4e", 0.1543, 0.7071, 0.1127], ["S", "4e", 0.1768, 0.5258, 0.4252], ["S", "4e", 0.2602, 0.0509, 0.5736], ["S", "4e", 0.3577, 0.1906, 0.8537], ["S", "4e", 0.4185, 0.6671, 0.9252], ["S", "4e", 0.4835, 0.5581, 0.3213]], "relaxed_in": "r²SCAN+rVV10", "starting_structure": "a measured one from the Crystallography Open Database"}, "ground_state": {"method": "r²SCAN+rVV10", "program": "dft", "energy_above_hull_meV_per_atom": 0, "magnetic_order": "ferromagnetic", "kind_of_order_is_decided_in_this_method": false}, "notes_on_the_results": {"notes": ["In 10²¹ V/m², Vzz comes out as −17.6 (asymmetry 0.08) at Pu. That isn't given as a value, since the f shell may be partly filled, and this calculation can't be relied on for which of its orbitals are filled.", "By Löwdin's projections, S3's p orbital along the axis of Vzz holds 1.17 electrons, and the two across it 1.68 each on average; S4's p orbital along the axis of Vzz holds 1.82 electrons, and the two across it 1.28 each on average; S5's p orbital along the axis of Vzz holds 1.17 electrons, and the two across it 1.68 each on average. These counts move charge from anions to cations, so they compare only between sites with like neighbours, and to about 0.03 electron. In our tests such counts followed large changes of a gradient, but not always those of about 10%.", "The remaining notes are on the crystal's structure and ground state.", "The ground state's moments on plutonium are the spins alone, without the orbital moments that spin–orbit coupling brings. The real moments on plutonium, and their order, may be quite different, or they may vanish.", "The magnetic order is undecided, since the lowest states are too close to rank with confidence.", "The ground state's band edges weren't searched for again with spin–orbit coupling, so its gap with that may be too wide."]}, "run_times": {"this_property": ["r²SCAN+rVV10 single point with electric field gradients (44 atoms, 32 k-points, spin-polarised): 3.2 min on 16 vCPUs (AMD EPYC).", "r²SCAN+rVV10 single point (44 atoms, 32 k-points, spin-polarised): 2.9 min on 16 vCPUs (AMD EPYC).", "Together these used 97 vCPU-minutes."]}}